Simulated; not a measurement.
{"formula": "Cs4Re6(CN)4S9", "space_group": "P-1", "property": "orbital make-up of the electronic states", "method": {"name": "r²SCAN+rVV10, with Löwdin's projections of the states", "program": "our DFT code", "known_error": "In our tests on 61 crystals, our DFT code and VASP agreed within 0.05 eV on a centre and 1 point on a share nine times in ten, but another choice of orbitals often changes a share by 10 to 60% of itself, and typically moves a centre by 0.1 eV, or by 0.3 for an early metal's d and 0.7 for a metal's p."}, "notes": ["Our DFT code projects the states on free atoms' orbitals, made orthogonal by Löwdin's method, and our own script averages over energy, so counts and shares are approximate.", "A shell's centre is the mean energy of the middle 80% of its filled states, over all its element's atoms, and its marks are the means around their 10% and 90% points. Its count includes its share of the bonds, so a formally empty shell has one too.", "What a shell has below the lowest energy that is counted, as in the 2s bands of N, O and F, is left out, so its count can be short.", "Energies are from the valence-band top, and states are counted down to −12 eV, or −17 for Cs 5p. A shell may have gaps between its marks, so its centre is a mean and needn't be a level. Weight in a distant band can pull a mark far out, and the centre too.", "The shares of the highest filled and the lowest empty state are means over any states that are degenerate with them. Those within 0.3 eV can differ, since a flatter band nearby can outweigh that state.", "The rest of the states lies in shells that aren't named, such as most elements' outer s, or in no orbital, as between the atoms. Most metals' empty p shells aren't projected on, so their neighbours' counts and shares take in part of that weight.", "The empty d shell of Cs isn't projected on, so the other atoms' shares take in part of that weight.", "These states are calculated without spin–orbit coupling, which would split Cs 5p and Re 5d.", "The remaining notes are on the crystal's structure and ground state.", "The gap in r²SCAN+rVV10 is typically 20 to 30% too narrow, by our tests."], "values": {"filled_shells": {"Cs 5p": {"electrons_per_atom": 6.0, "centre_eV": -8.27, "lower_mark_eV": -8.4, "upper_mark_eV": -7.4}, "Re 5d": {"electrons_per_atom": 5.5, "centre_eV": -3.65, "lower_mark_eV": -6.5, "upper_mark_eV": -1.1}, "C 2p": {"electrons_per_atom": 2.6, "centre_eV": -4.75, "lower_mark_eV": -7.8, "upper_mark_eV": -3.7}, "N 2p": {"electrons_per_atom": 3.6, "centre_eV": -4.15, "lower_mark_eV": -6.0, "upper_mark_eV": -2.5}, "S 3p": {"electrons_per_atom": 4.5, "centre_eV": -3.47, "lower_mark_eV": -6.1, "upper_mark_eV": -1.1}}, "shares_within_0.3_eV_of_the_valence_band_top_percent": {"S 3p": 74, "Re 5d": 19, "C 2p": 1, "N 2p": 1, "the rest": 5}, "shares_within_0.3_eV_of_the_conduction_band_bottom_percent": {"Re 5d": 65, "S 3p": 17, "N 2p": 9, "C 2p": 4, "the rest": 4}, "shares_of_the_highest_filled_state_percent": {"S 3p": 72, "Re 5d": 20, "C 2p": 1, "the rest": 6}, "shares_of_the_lowest_empty_state_percent": {"Re 5d": 60, "S 3p": 17, "N 2p": 13, "C 2p": 6, "the rest": 4}}, "structure": {"cell": {"a": 9.886, "b": 9.976, "c": 15.073, "alpha": 102.6, "beta": 107.82, "gamma": 101.45}, "sites": [["Cs", "2i", 0.0956, 0.2924, 0.098], ["Cs", "2i", 0.0998, 0.8199, 0.5906], ["Cs", "2i", 0.2622, 0.3963, 0.8046], ["Cs", "2i", 0.2755, 0.8343, 0.2591], ["Re", "2i", 0.3291, 0.5139, 0.4153], ["Re", "2i", 0.3304, 0.0493, 0.9471], ["Re", "2i", 0.3899, 0.3627, 0.5341], ["Re", "2i", 0.3877, 0.8297, 0], ["Re", "2i", 0.4911, 0.642, 0.5987], ["Re", "2i", 0.4911, 0.915, 0.8751], ["C", "2i", 0.1377, 0.5333, 0.3185], ["C", "2i", 0.1391, 0.1062, 0.8841], ["C", "2i", 0.2581, 0.2125, 0.5733], ["C", "2i", 0.2622, 0.64, 0.0071], ["N", "2i", 0.0364, 0.1429, 0.848], ["N", "2i", 0.0357, 0.5476, 0.2613], ["N", "2i", 0.1766, 0.1368, 0.5953], ["N", "2i", 0.1935, 0.5367, 0.0148], ["S", "2i", 0.2292, 0.5134, 0.5429], ["S", "2i", 0.2292, 0.8076, 0.8371], ["S", "2i", 0.246, 0.2549, 0.3614], ["S", "2i", 0.2441, 0.968, 0.0639], ["S", "2i", 0.4386, 0.128, 0.8381], ["S", "2i", 0.4359, 0.7709, 0.4802], ["S", "2i", 0.4539, 0.2823, 0.0664], ["S", "2i", 0.4509, 0.5094, 0.2982], ["S", "2i", 0.4712, 0.8436, 0.7082]], "relaxed_in": "r²SCAN+rVV10", "starting_structure": "a calculated one from the Materials Project"}, "ground_state": {"method": "r²SCAN+rVV10", "program": "our DFT code", "energy_above_hull_meV_per_atom": 0, "magnetic_order": "none"}, "notes_on_the_results": {"notes": ["The highest energy at which Cs 5p holds most of the states is −8.00 eV, and the next band begins 0.30 eV above that."]}, "run_times": {"this_property": ["Our DFT code, r²SCAN+rVV10 single point with density of states (54 atoms, 3×3×3 k-mesh, 144-point k-mesh for the density of states): 20 min on 16 vCPUs (AMD EPYC)."]}}